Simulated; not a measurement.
{"series": "Guests put into the same voids of amorphous NbN, in which only the guest changes", "guest": "Ru", "host": "amorphous NbN", "what": "One extra Ru atom, put in turn into each cell's roomiest void and the roomiest that lies 4.5 Å or more from that, and the lowest way that was found out of the place in which it comes to rest. That can be the site of a host atom, which it has pushed away. These are single hops, often uphill or with neighbours moving too, and not a path across the film.", "method": "Plane-wave PAW DFT in our DFT code, in neutral cells at the host's own lattice, with a Gaussian smearing of 0.1 eV and no vibrational terms. r²SCAN relaxed the atoms to about 0.025 eV/Å, and ran climbing-image elastic bands to 0.06, at the one k-point (¼, ¼, ¼) and without the program's default test that a top has only one unstable direction. Its energies are single points with a search for lower electronic states, on a shifted 2×2×2 mesh, with a smooth cutoff centred on 510 eV, and are extrapolated to no smearing. PBEsol and RPBE have the same structures, scaled to the host's volume in that functional, with no relaxation or search of their own, so a very low barrier can come out negative. They start from r²SCAN's state, or for a foreign guest from V to Ni afresh, with a moment on it.", "search": "The learned potential PET-MAD-S 1.6 let the guest fall, up to six times, to any lower state that it found within 2 Å or behind a barrier under 0.3 eV. It then pulled it in up to 16 directions until it rested in a well 2 Å or more away, and relaxed up to six of those paths. r²SCAN ran up to four of the lowest. From r²SCAN's start, another learned potential then made bands to up to 32 points around the guest, and r²SCAN ran up to three of the lowest. Where r²SCAN met a lower start, both searches proposed again from there, for up to six rounds in all. r²SCAN's lowest band from the last start that moves the guest 1.8 Å or more is given, with any that ends in a well preferred. In 1 of the voids a like guest's result pointed to a much lower path or site, so its path, or its whole structure with this guest in its place, was tried too, with more rounds from any lower start. ", "definitions": "The solution energy is the cell's with the guest, less the host's and that of an atom of the guest's element. Where the host relaxed to a lower state once the guest was taken out, that state is the reference (host_settled_by_eV). The barrier is the path's top over its start, and the top over the element is the sum of those two. Any settling of the glass along the path counts in its top and end. An element's reference is its crystal, relaxed in each functional: hexagonal close-packed Ru. A rate is (kT/h) exp(−barrier/kT), with that prefactor assumed, for a guest that is already at the start. It ignores the hop back, and so is no rate of diffusion. Neighbours lie within 0.45 Å of the sum of the two covalent radii. Charges and volumes are Bader's, and are null where the program warned of unstable basins at or beside the guest, and for Be, whose charges proved erratic. Moments are Hirshfeld's, and in a host that is otherwise no magnet a small one on the cell alone may be an artefact. atoms_near lists those within 3.6 Å of the guest, by their x, y and z from it in Å. band is at the one k-point, and gives each image's distance of the guest from its start in Å, and its energy in eV. Of the other bands, an unfinished one was usually stopped as too high, so its top is no saddle, and one to no well ends under 0.05 eV below its top. band's_warnings are the program's own codes. estimated_change_at_a_relaxed_volume_eV comes from the pressures and the bulk modulus, and isn't included in any value.", "lab_check": "This missed its check. It rests on three loose measurements of Cu's activation energy, with a mark of 25% on average. The last probably includes the energy of solution, and our mean top over the element is 58% under it. We found no value that we could use for amorphous Ta–N, Ta–Si–N, Ti–Si–N, W–N or a carbide. In 32 scored cases in metallic glasses the same barrier was on average 53% off, and too low in all. So these single hops' barriers and rates shouldn't be taken for those of long-range diffusion. No solution energy was checked.", "known_errors": "Sites differ, so in nitrides and carbides a case's mean solution energy has a standard error of about 0.24 eV (34% of its typical size), and its mean barrier one of 0.23 eV (18%). In other hosts those are 0.16 eV (26%) and 0.18 eV (16%). A missed path leaves a barrier too high, and a missed site leaves a solution energy too high and usually its barrier too low. A settling of the glass that no run exposed counts as binding, and leaves a solution energy too low. The later rounds of the search lowered the first round's top by over 0.1 eV in 161 of 791 voids. In 5% of hops the motion across the top is chiefly the host's, so the barrier of the guest's own step may differ. In 15 cases, a search twice as hard from another seed moved 90 solution energies by a mean of 0.24 eV (31% of their mean size): 22 down and 14 up by over 0.1 eV, and at worst by 2.0. It moved 88 barriers by a mean of 0.29 eV (22% of their mean size): 22 down and 24 up by over 0.1 eV, and at worst by 2.5. It moved those 15 cases' mean barriers by a mean of 0.16 eV (12% of their mean size). Going from the one k-point to the mesh moved 1309 barriers of voids and vacancies by a mean of 0.05 eV (5% of their mean size), and a 3×3×3 mesh then moved 16 voids' barriers by a mean of 0.02 eV (1% of their mean size). VASP's r²SCAN, on the same structures, differed from 23 barriers by a mean of 0.005 eV (0.5% of their mean size). The test of a top's order left 13 voids' barriers unchanged, 12 of them in metallic glasses. Three more, in trial cells of nitrides, gave no comparison, as the repeat found a lower start. No larger cell was tried.", "the_host": {"cells": "3 periodic cells with no surface, chosen from four or five for a low energy and no strong Bragg peak, though so small a cell can be partly ordered or demixed. Learned potentials quenched them from the melt (NEP89, under 1 GPa, at about 100 K/ps; PET-MAD-S 1.6 at about 200 K/ps), with springs to keep hot anions from pairing. The learned PET-MAD-S 1.6 annealed each briefly and kept whichever of 500 or more local disturbances, swaps of unlike atoms among them, lowered it, and r²SCAN relaxed it to about zero stress. Such a glass can still settle further, and a deposited film can be more porous, less pure or crystalline.", "atoms_in_a_cell": {"N": 56, "Nb": 56}, "in_r²SCAN_without_spin": {"density_g_cm3": 7.47, "one_cell's_rough_bulk_modulus_GPa": 240, "states_at_the_Fermi_level_per_eV_and_atom": 0.36, "mean_Bader_charges_e": {"N": -1.64, "Nb": 1.64}}}, "over_the_voids": {"solution_energy_eV": {"count": 6, "mean": {"r²SCAN": 0.5, "PBEsol": 0.31, "RPBE": 0.63}, "r²SCAN's_range": [1.08], "r²SCAN's_standard_error": 0.19, "methods'_agreement_beyond_0.05_eV": {"on_each_member's_sign": {"agree": 4, "disagree": 2}, "on_each_pair's_order": {"agree": 14, "disagree": 1}}}, "barrier_eV": {"count": 6, "mean": {"r²SCAN": 1.7, "PBEsol": 1.75, "RPBE": 1.55}, "r²SCAN's_range": [0.51, 2.23], "r²SCAN's_standard_error": 0.27, "methods'_agreement_beyond_0.05_eV": {"on_each_member's_sign": {"agree": 6, "disagree": 0}, "on_each_pair's_order": {"agree": 12, "disagree": 2, "too_close_to_tell": 1}}}, "top_over_the_element_eV": {"count": 6, "mean": {"r²SCAN": 2.2, "RPBE": 2.18}, "r²SCAN's_range": [1.59], "r²SCAN's_standard_error": 0.26, "methods'_agreement_beyond_0.05_eV": {"on_each_member's_sign": {"agree": 6, "disagree": 0}, "on_each_pair's_order": {"agree": 14, "disagree": 0, "too_close_to_tell": 1}}}}, "voids": [{"cell": 1, "solution_energy_eV": {"r²SCAN": 0.57, "PBEsol": 0.37, "RPBE": 0.77}, "barrier_eV": {"r²SCAN": 2.23, "PBEsol": 2.06, "RPBE": 1.98}, "top_over_the_element_eV": {"r²SCAN": 2.8, "PBEsol": 2.42, "RPBE": 2.75}, "end_over_start_eV": {"r²SCAN": 2.13, "PBEsol": 2.06, "RPBE": 1.92}, "log10_of_the_hop's_rate_per_s": {"100 °C": {"r²SCAN": -17.2, "PBEsol": -14.9, "RPBE": -13.8, "spread": 3.4}, "400 °C": {"r²SCAN": -3.5, "PBEsol": -2.2, "RPBE": -1.7, "spread": 1.8}}, "in_r²SCAN": {"start's_distance_from_the_void_Å": 0.2, "at_the_start": {"neighbours": {"N": {"count": 4, "shortest_Å": 2.06, "mean_Å": 2.12}, "Nb": {"count": 10, "shortest_Å": 2.69, "mean_Å": 2.94}}, "charge_e": 0.08, "volume_Å³": 14.3, "moment_μB": 0.0}, "host_atoms_displaced_over_1_Å_at_the_start": {}, "rise_in_the_cell's_pressure_on_insertion_GPa": 0.96, "estimated_change_at_a_relaxed_volume_eV": {"solution_energy": -0.02, "barrier": -0.02}, "at_the_top": {"neighbours": {"N": {"count": 3, "shortest_Å": 2.05, "mean_Å": 2.11}, "Nb": {"count": 8, "shortest_Å": 2.64, "mean_Å": 2.98}}, "charge_e": -0.07, "volume_Å³": 17.2, "moment_μB": 0.0, "atoms_near": "N 1.09 -1.44 0.96; N 0.33 -1.20 -1.68; N 1.13 1.88 0.14; Nb -0.30 2.03 1.66; Nb 2.30 -1.20 -0.82; Nb -1.57 -2.00 0.96; Nb -1.62 -0.67 -2.19; Nb 0.29 -0.99 2.90; Nb -3.08 0.39 0.17; N -2.39 1.23 -1.60; N 1.39 0.85 2.70; N 3.19 0.34 0.35; Nb 2.57 1.52 -1.26; N -2.84 -1.60 -0.78; N -2.39 2.00 1.33; Nb 1.04 -0.22 -3.36; N -0.72 -3.46 -0.27"}, "moving_most_across_the_top": "the guest", "at_the_end": {"neighbours": {"N": {"count": 3, "shortest_Å": 2.06, "mean_Å": 2.22}, "Nb": {"count": 6, "shortest_Å": 2.5, "mean_Å": 2.76}}, "charge_e": -0.22, "volume_Å³": 17.2, "moment_μB": 0.0}, "jump_Å": 2.2, "neighbours_left_behind": 8, "other_atoms_that_moved_over_1_Å": ["N 2.1", "Nb 1.5", "N 1.0"], "band": [[0.0, 0.0], [0.2, 0.5], [0.8, 1.77], [1.1, 1.93], [1.4, 1.57], [1.0, 1.31], [0.5, 0.82], [1.0, 1.43], [1.4, 1.58], [1.9, 2.13], [2.2, 2.04]], "other_bands'_tops_eV": ["3.36", "3.71 (unfinished)", "3.71 (unfinished)", "3.73 (unfinished)", "4.08 (unfinished)"], "moved_with_spin": false, "rise_in_the_cell's_pressure_from_start_to_top_GPa": 0.53}}, {"cell": 1, "solution_energy_eV": {"PBEsol": 0.8, "RPBE": 0.98}, "barrier_eV": {"PBEsol": 2.67, "RPBE": 2.03}, "top_over_the_element_eV": {"PBEsol": 3.47, "RPBE": 3.01}, "end_over_start_eV": {"r²SCAN": 1.99, "PBEsol": 2.28, "RPBE": 1.86}, "log10_of_the_hop's_rate_per_s": {"100 °C": {"r²SCAN": -15.1, "PBEsol": -23.2, "RPBE": -14.5, "spread": 8.7}, "400 °C": {"r²SCAN": -2.4, "PBEsol": -6.8, "RPBE": -2.0, "spread": 4.8}}, "in_r²SCAN": {"start's_distance_from_the_void_Å": 0.3, "at_the_start": {"neighbours": {"N": {"count": 4, "shortest_Å": 2.07, "mean_Å": 2.14}, "Nb": {"count": 9, "shortest_Å": 2.66, "mean_Å": 2.88}}, "charge_e": 0.11, "volume_Å³": 14.3, "moment_μB": 0.0, "atoms_near": "N 0.99 -1.75 0.51; N -1.55 0.58 -1.33; N -0.39 1.38 1.58; N 1.05 -0.15 -1.97; Nb 2.57 0.48 -0.50; Nb 0.14 1.85 -2.03; Nb -1.91 2.01 0.09; Nb -0.93 -2.58 0.52; Nb 1.20 0.29 2.51; Nb -1.73 -0.17 2.30; N -0.62 -2.22 -1.79; Nb 1.47 -2.24 -1.43; Nb 0.97 2.83 0.79; Nb -2.53 -1.23 -1.41; N -2.75 -1.38 0.81; N -0.50 3.31 -0.59; N 2.68 1.59 1.39; N -0.71 -2.15 2.58"}, "host_atoms_displaced_over_1_Å_at_the_start": {}, "rise_in_the_cell's_pressure_on_insertion_GPa": 2.31, "estimated_change_at_a_relaxed_volume_eV": {"solution_energy": -0.1, "barrier": -0.24}, "at_the_top": {"neighbours": {"N": {"count": 2, "shortest_Å": 2.03, "mean_Å": 2.05}, "Nb": {"count": 8, "shortest_Å": 2.42, "mean_Å": 2.89}}, "charge_e": -0.3, "volume_Å³": 17.0, "moment_μB": 0.0, "atoms_near": "N 1.29 -0.24 1.55; N -1.13 1.58 -0.69; Nb 0.93 -1.73 -1.41; Nb -0.64 2.10 1.27; Nb 0.23 -2.06 1.70; Nb -2.33 -0.89 1.34; N 2.67 0.85 -0.64; N -1.28 -2.61 0.31; Nb -1.15 0.78 -2.60; Nb 2.90 -0.98 0.44; N 0.85 -0.30 -3.03; Nb 2.44 1.71 1.22; N -1.67 0.57 2.79; N 1.69 -2.84 0.25; Nb -2.03 -2.19 -1.57; N 0.88 3.29 0.54; Nb -3.18 1.58 -0.44"}, "moving_most_across_the_top": "the guest", "at_the_end": {"neighbours": {"N": {"count": 3, "shortest_Å": 2.02, "mean_Å": 2.12}, "Nb": {"count": 7, "shortest_Å": 2.48, "mean_Å": 2.7}}, "charge_e": -0.27, "volume_Å³": 15.7, "moment_μB": 0.0}, "jump_Å": 3.04, "neighbours_left_behind": 10, "other_atoms_that_moved_over_1_Å": ["Nb 1.4", "N 1.3"], "band": [[0.0, 0.0], [0.3, 0.49], [1.1, 2.18], [1.4, 1.78], [1.4, 1.65], [1.6, 2.1], [2.3, 2.2], [2.5, 2.21], [2.8, 2.0], [3.0, 1.96], [3.0, 2.15]], "band's_warnings": ["neb_end_point"], "other_bands'_tops_eV": ["2.68 (unfinished)", "2.72 (unfinished)", "3.33 (unfinished)", "3.34 (unfinished)"], "moved_with_spin": false, "rise_in_the_cell's_pressure_from_start_to_top_GPa": 2.05}}, {"cell": 2, "solution_energy_eV": {"r²SCAN": 1.08, "PBEsol": 0.98, "RPBE": 1.24}, "barrier_eV": {"r²SCAN": 0.51, "PBEsol": 0.34, "RPBE": 0.42}, "top_over_the_element_eV": {"r²SCAN": 1.59, "PBEsol": 1.32, "RPBE": 1.66}, "end_over_start_eV": {"r²SCAN": -0.69, "PBEsol": -0.79, "RPBE": -0.44}, "log10_of_the_hop's_rate_per_s": {"100 °C": {"r²SCAN": 6.0, "PBEsol": 8.3, "RPBE": 7.2, "spread": 2.3}, "400 °C": {"r²SCAN": 9.3, "PBEsol": 10.6, "RPBE": 10.0, "spread": 1.3}}, "in_r²SCAN": {"start's_distance_from_the_void_Å": 1.1, "at_the_start": {"neighbours": {"N": {"count": 3, "shortest_Å": 2.02, "mean_Å": 2.11}, "Nb": {"count": 7, "shortest_Å": 2.64, "mean_Å": 2.87}}, "charge_e": 0.11, "volume_Å³": 16.3, "moment_μB": 0.0}, "host_atoms_displaced_over_1_Å_at_the_start": {}, "rise_in_the_cell's_pressure_on_insertion_GPa": 1.0, "estimated_change_at_a_relaxed_volume_eV": {"solution_energy": -0.02, "barrier": -0.01}, "at_the_top": {"neighbours": {"N": {"count": 3, "shortest_Å": 2.02, "mean_Å": 2.09}, "Nb": {"count": 7, "shortest_Å": 2.54, "mean_Å": 2.83}}, "charge_e": 0.09, "volume_Å³": 16.4, "moment_μB": 0.0}, "moving_most_across_the_top": "N, 2.0 Å from the guest", "at_the_end": {"neighbours": {"N": {"count": 3, "shortest_Å": 1.98, "mean_Å": 2.16}, "Nb": {"count": 7, "shortest_Å": 2.52, "mean_Å": 2.82}}, "charge_e": -0.2, "volume_Å³": 17.1, "moment_μB": 0.0}, "jump_Å": 1.9, "neighbours_left_behind": 4, "other_atoms_that_moved_over_1_Å": ["Nb 1.4"], "band": [[0.0, 0.0], [0.1, 0.17], [0.2, 0.43], [0.2, 0.4], [0.7, 0.21], [1.0, 0.13], [1.3, 0.2], [1.7, -0.08], [1.9, -0.29], [1.9, -0.63], [1.9, -0.72]], "other_bands'_tops_eV": ["0.74 (unfinished)", "1.01 (unfinished)", "2.13 (unfinished)"], "moved_with_spin": false, "rise_in_the_cell's_pressure_from_start_to_top_GPa": 0.19}}, {"cell": 2, "took_the_site_of_a_host_atom": "Nb", "doubts": ["Some of these results are doubtful; see the notes after them."], "solution_energy_eV": {"r²SCAN": 0.22, "PBEsol": 0.19, "RPBE": 0.31}, "barrier_eV": {"r²SCAN": 2.17, "PBEsol": 1.98, "RPBE": 1.92}, "top_over_the_element_eV": {"r²SCAN": 2.39, "PBEsol": 2.17, "RPBE": 2.23}, "end_over_start_eV": {"r²SCAN": 1.85, "PBEsol": 1.8, "RPBE": 1.69}, "log10_of_the_hop's_rate_per_s": {"100 °C": {"r²SCAN": -16.5, "PBEsol": -13.8, "RPBE": -13.0, "spread": 3.5}, "400 °C": {"r²SCAN": -3.1, "PBEsol": -1.7, "RPBE": -1.2, "spread": 1.9}}, "host_settled_by_eV": {"r²SCAN": 0.9}, "in_r²SCAN": {"start's_distance_from_the_void_Å": 2.0, "at_the_start": {"neighbours": {"N": {"count": 2, "shortest_Å": 2.11, "mean_Å": 2.13}, "Nb": {"count": 10, "shortest_Å": 2.62, "mean_Å": 3.04}}, "charge_e": -0.38, "volume_Å³": 19.3, "moment_μB": 0.0}, "host_atoms_displaced_over_1_Å_at_the_start": {"Nb": 1}, "rise_in_the_cell's_pressure_on_insertion_GPa": 1.25, "estimated_change_at_a_relaxed_volume_eV": {"solution_energy": 0.02, "barrier": -0.03}, "at_the_top": {"neighbours": {"N": {"count": 3, "shortest_Å": 1.98, "mean_Å": 2.22}, "Nb": {"count": 7, "shortest_Å": 2.58, "mean_Å": 2.84}}, "charge_e": -0.08, "volume_Å³": 17.5, "moment_μB": 0.0}, "moving_most_across_the_top": "the guest", "at_the_end": {"neighbours": {"N": {"count": 3, "shortest_Å": 2.0, "mean_Å": 2.06}, "Nb": {"count": 8, "shortest_Å": 2.48, "mean_Å": 2.84}}, "charge_e": -0.12, "volume_Å³": 17.4, "moment_μB": 0.0}, "jump_Å": 2.12, "neighbours_left_behind": 7, "other_atoms_that_moved_over_1_Å": [], "band": [[0.0, 0.0], [0.9, 1.06], [0.5, 0.51], [0.0, 0.19], [0.8], [1.6, 2.08], [2.1, 1.67]], "other_bands'_tops_eV": ["2.78 (unfinished)", "2.96 (unfinished)", "3.29 (unfinished)", "3.31 (unfinished)"], "moved_with_spin": false, "rise_in_the_cell's_pressure_from_start_to_top_GPa": 1.21}, "notes_on_the_results": {"doubts": ["The host settled by 0.9 eV around this guest, so its cell is no longer quite the one that other guests met."]}}, {"cell": 3, "solution_energy_eV": {"r²SCAN": 0.27, "PBEsol": -0.08, "RPBE": 0.38}, "barrier_eV": {"r²SCAN": 1.33, "PBEsol": 1.5, "RPBE": 1.26}, "top_over_the_element_eV": {"r²SCAN": 1.59, "PBEsol": 1.42, "RPBE": 1.64}, "end_over_start_eV": {"r²SCAN": 0.91, "PBEsol": 0.95, "RPBE": 0.79}, "log10_of_the_hop's_rate_per_s": {"100 °C": {"r²SCAN": -5.0, "PBEsol": -7.4, "RPBE": -4.2, "spread": 3.2}, "400 °C": {"r²SCAN": 3.2, "PBEsol": 1.9, "RPBE": 3.7, "spread": 1.8}}, "in_r²SCAN": {"start's_distance_from_the_void_Å": 1.5, "at_the_start": {"neighbours": {"N": {"count": 3, "shortest_Å": 2.11, "mean_Å": 2.15}, "Nb": {"count": 8, "shortest_Å": 2.63, "mean_Å": 2.96}}, "charge_e": -0.19, "volume_Å³": 17.8, "moment_μB": 0.0, "atoms_near": "N 0.58 -1.88 0.75; N -0.06 2.05 -0.51; N 0.58 1.06 1.89; Nb 1.98 -0.50 1.67; Nb -1.50 -1.21 -1.87; Nb 1.94 1.62 -1.07; Nb -1.00 2.19 1.42; Nb -1.26 1.70 -1.98; Nb 1.34 -1.03 -2.49; N -2.79 0.38 -1.17; N -2.29 -2.42 -0.42; Nb -0.54 -2.27 2.44; N -0.63 -0.02 -3.33; N 3.11 1.32 0.66; Nb -0.18 -3.48 -0.43; N -2.92 1.13 1.59; N 3.16 -0.37 -1.52"}, "host_atoms_displaced_over_1_Å_at_the_start": {"N": 1, "Nb": 2}, "rise_in_the_cell's_pressure_on_insertion_GPa": 0.69, "estimated_change_at_a_relaxed_volume_eV": {"solution_energy": -0.01, "barrier": -0.02}, "at_the_top": {"neighbours": {"N": {"count": 2, "shortest_Å": 1.96, "mean_Å": 2.05}, "Nb": {"count": 8, "shortest_Å": 2.54, "mean_Å": 2.88}}, "charge_e": -0.24, "volume_Å³": 16.0, "moment_μB": 0.0}, "moving_most_across_the_top": "the guest", "at_the_end": {"neighbours": {"N": {"count": 3, "shortest_Å": 2.05, "mean_Å": 2.12}, "Nb": {"count": 8, "shortest_Å": 2.65, "mean_Å": 2.84}}, "charge_e": -0.07, "volume_Å³": 15.4, "moment_μB": 0.0}, "jump_Å": 2.6, "neighbours_left_behind": 5, "other_atoms_that_moved_over_1_Å": ["N 1.1", "Nb 1.0"], "band": [[0.0, 0.0], [0.0, 0.3], [0.1, 0.4], [0.6, 0.58], [0.8, 0.72], [1.4, 1.2], [1.6, 1.06], [1.7, 1.12], [2.0], [2.5, 1.2], [2.6, 0.99]], "other_bands'_tops_eV": ["1.46 (to no well)", "2.24 (unfinished)", "2.91 (unfinished)", "3.90 (unfinished)"], "moved_with_spin": false, "rise_in_the_cell's_pressure_from_start_to_top_GPa": 0.42}}, {"cell": 3, "took_the_site_of_a_host_atom": "Nb", "doubts": ["Some of these results are doubtful; see the notes after them."], "solution_energy_eV": {"PBEsol": -0.36, "RPBE": 0.09}, "barrier_eV": {"r²SCAN": 1.9, "PBEsol": 1.97, "RPBE": 1.7}, "top_over_the_element_eV": {"PBEsol": 1.61, "RPBE": 1.79}, "end_over_start_eV": {"r²SCAN": 1.46, "PBEsol": 1.58, "RPBE": 1.3}, "log10_of_the_hop's_rate_per_s": {"100 °C": {"r²SCAN": -12.8, "PBEsol": -13.8, "RPBE": -10.0, "spread": 3.8}, "400 °C": {"r²SCAN": -1.1, "PBEsol": -1.6, "RPBE": 0.4, "spread": 2.0}}, "host_settled_by_eV": {"r²SCAN": 0.64}, "in_r²SCAN": {"start's_distance_from_the_void_Å": 2.5, "at_the_start": {"neighbours": {"N": {"count": 3, "shortest_Å": 2.1, "mean_Å": 2.18}, "Nb": {"count": 7, "shortest_Å": 2.62, "mean_Å": 2.93}}, "charge_e": -0.26, "volume_Å³": 18.9, "moment_μB": 0.0, "atoms_near": "N 2.00 0.35 -0.53; N -0.87 1.72 -1.07; N -2.21 -0.38 0.19; Nb 2.04 -0.65 1.52; Nb -1.57 -0.60 2.11; Nb 0.20 -2.75 0.47; Nb -2.13 0.06 -1.84; Nb 2.11 -1.55 -1.43; N -0.53 -0.33 -3.03; Nb 0.04 3.20 -0.01; Nb 0.18 1.86 -2.88; N -0.68 0.75 3.30; N 0.57 -3.15 -1.50; Nb 0.58 2.22 2.73"}, "host_atoms_displaced_over_1_Å_at_the_start": {"N": 3, "Nb": 1}, "rise_in_the_cell's_pressure_on_insertion_GPa": 0.3, "estimated_change_at_a_relaxed_volume_eV": {"solution_energy": -0.02, "barrier": -0.12}, "at_the_top": {"neighbours": {"N": {"count": 3, "shortest_Å": 1.98, "mean_Å": 2.02}, "Nb": {"count": 9, "shortest_Å": 2.5, "mean_Å": 3.09}}, "charge_e": 0.17, "volume_Å³": 17.5, "moment_μB": 0.0}, "moving_most_across_the_top": "the guest", "at_the_end": {"neighbours": {"N": {"count": 4, "shortest_Å": 1.97, "mean_Å": 2.18}, "Nb": {"count": 8, "shortest_Å": 2.5, "mean_Å": 2.86}}, "charge_e": 0.0, "volume_Å³": 16.9, "moment_μB": 0.0}, "jump_Å": 2.16, "neighbours_left_behind": 5, "other_atoms_that_moved_over_1_Å": [], "band": [[0.0, 0.0], [0.2, 0.06], [0.5, 0.34], [0.7, 0.94], [1.0], [1.2, 1.81], [1.5, 2.01], [1.9, 1.72], [2.2, 1.53]], "other_bands'_tops_eV": ["3.70 (unfinished)", "5.15 (unfinished)"], "moved_with_spin": false, "rise_in_the_cell's_pressure_from_start_to_top_GPa": 1.44}, "notes_on_the_results": {"doubts": ["The host settled by 0.6 eV around this guest, so its cell is no longer quite the one that other guests met."]}}], "run_times": ["a search for paths on the learned potential PET-MAD-S 1.6 (113 atoms): 4,038 s on 16 vCPUs (AMD EPYC).", "r²SCAN relaxations and elastic bands in our DFT code, for a guest in a void, 13 runs (113 atoms): 26 to 104 s each on one H200.", "searches for saddles and their ends with a learned potential, and not DFT, 6 runs (113 atoms): 68 to 140 s each on one shared H100.", "r²SCAN relaxations and elastic bands in our DFT code, for a guest in a void (113 atoms): 48 s on one H100.", "searches for lower electronic states, and single points in r²SCAN, PBEsol and RPBE, in our DFT code (113 atoms): 87 s on one H100.", "searches for lower electronic states, and single points in r²SCAN, PBEsol and RPBE, in our DFT code, 10 runs (112 to 113 atoms): 28 to 89 s each on one H200.", "a search for paths on the learned potential PET-MAD-S 1.6 (113 atoms): 2,679 s on 4 vCPUs (AMD EPYC).", "r²SCAN relaxation of an element's crystal in our DFT code (2 atoms): 12 s on 8 vCPUs (AMD EPYC).", "PBEsol relaxation of an element's crystal in our DFT code (2 atoms): 9 s on 8 vCPUs (AMD EPYC).", "RPBE relaxation of an element's crystal in our DFT code (2 atoms): 8 s on 8 vCPUs (AMD EPYC)."]}